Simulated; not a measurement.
{"formula": "CuAlCr4S8", "space_group": "F-43m", "property": "electric field gradients and quadrupole couplings", "method": {"name": "r²SCAN", "program": "dft", "known_error": "In our tests on 74 crystals, none a known magnet or with a U, 83 quadrupole couplings lay typically 10% from the measured ones, but small ones can be far off, and in four salts with nearly degenerate d orbitals Fe's Mössbauer splittings were mostly 1.6 to 3 times too large."}, "notes": ["The gradients are for atoms at rest. Vzz is the tensor's principal value of largest size. A coupling is the size of eQVzz/h, for the isotope's tabulated quadrupole moment Q (Stone, IAEA, INDC(NDS)-0833, 2021). A site's number counts its element's sites in the structure's order.", "The gradients are those of the magnetic state, whose order, uneven filling of the orbitals or slight distortion can give a site a gradient or an asymmetry that the structure's symmetry forbids. Where it makes a site's atoms differ, the largest is given. An NQR line leaves out the hyperfine field of that order, which would split it.", "The remaining notes are on the crystal's structure and ground state.", "r²SCAN can choose the wrong magnetic order, or give one to a crystal that really has none."], "caution": "The crystal's structure or ground state is in some doubt; see the notes after the results.", "structure": {"cell": {"a": 9.936}, "sites": [["Cu", "4a", 0, 0, 0], ["Al", "4c", 0.25, 0.25, 0.25], ["Cr", "16e", 0.6281, 0.6281, 0.6281], ["S", "16e", 0.3819, 0.3819, 0.3819], ["S", "16e", 0.8667, 0.8667, 0.8667]], "relaxed_in": "r²SCAN", "starting_structure": "a calculated one from the Materials Project"}, "values": {"sites": {"Cu": {"Vzz_1e21_V_per_m2": 0.048, "asymmetry": 0.0, "isotope": "63Cu", "quadrupole_coupling_size_MHz": 0.256, "highest_NQR_line_MHz": 0.128}, "Al": {"Vzz_1e21_V_per_m2": 0.096, "asymmetry": 0.0, "isotope": "27Al", "quadrupole_coupling_size_MHz": 0.34, "highest_NQR_line_MHz": 0.102}, "Cr": {"Vzz_1e21_V_per_m2": -0.44, "asymmetry": 0.42, "isotope": "53Cr", "quadrupole_coupling_size_MHz": 1.59, "highest_NQR_line_MHz": 0.819}, "S1": {"Vzz_1e21_V_per_m2": 4.94, "asymmetry": 0.02, "Vzz_axis": "along ⟨111⟩ (towards a neighbouring Al)", "isotope": "33S", "quadrupole_coupling_size_MHz": 8.29, "highest_NQR_line_MHz": 4.14}, "S2": {"Vzz_1e21_V_per_m2": 1.12, "asymmetry": 0.08, "Vzz_axis": "along ⟨111⟩ (towards a neighbouring Cu)", "isotope": "33S", "quadrupole_coupling_size_MHz": 1.87, "highest_NQR_line_MHz": 0.937}}}, "ground_state": {"method": "r²SCAN", "program": "dft", "energy_above_hull_meV_per_atom": 0, "magnetic_order": "antiferromagnetic"}, "notes_on_the_results": {"notes": ["By Löwdin's projections, S1's p orbital along the axis of Vzz holds 1.50 electrons, and the two across it 1.64 each on average; S2's p orbital along the axis of Vzz holds 1.60 electrons, and the two across it 1.57 each on average. These counts move charge from anions to cations, so they compare only between sites with like neighbours, and to about 0.03 electron. In our tests an imbalance of under 0.2 electron followed the gradient poorly.", "The remaining notes are on the crystal's structure and ground state.", "Without a U, the gap in r²SCAN of a compound with moments on an open d shell can be several times too narrow."]}, "run_times": {"this_property": ["r²SCAN single point with electric field gradients (28 atoms, 108 k-points, spin-polarised): 48 s on 16 vCPUs (AMD EPYC).", "r²SCAN single point (28 atoms, 108 k-points, spin-polarised): 63 s on 16 vCPUs (AMD EPYC).", "Together these used 30 vCPU-minutes."]}}